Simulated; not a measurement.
{"formula": "Sc2Ni4Al3", "space_group": "Cmce", "property": "relaxed structure and formation energy", "method": {"name": "r²SCAN", "program": "dft", "known_error": "On alloys and other crystals with few anions or none in our tests, it missed measured formation enthalpies by 0.05 eV per atom and volumes by 1.5% on average. Its competing phases and elements may have used any of our builds. Put on one zero, their energies agreed within 0.13 meV per atom in nine of ten, but about one magnetic run in fifty ended in another state."}, "notes": ["A learned potential took the relaxation's first steps, and DFT finished it. No distortion of lower symmetry was looked for, except any that an order of spins or orbitals brings, so the crystal may be unstable against one.", "The hull is built from a list of measured and predicted phases of these elements, in the same method. Most of those were relaxed by a learned potential and then loosely by DFT, which in a few left the potential's cell as it was.", "In our tests the cohesive energies of 22 transition metals missed by 0.4 eV per atom on average, and a compound carries its elements' errors in proportion.", "The states at the Fermi level are averaged over about 0.1 eV.", "A label such as Ni1 counts that element's sites, in the structure's order.", "The formation energy is relative to hcp Sc (ferromagnetic in r²SCAN, unlike the real metal; the moments lower that metal by about 40 meV per Sc atom), ferromagnetic fcc Ni and fcc Al.", "Our list of phases has no other structure of this formula, so none was compared."], "structure": {"cell": {"a": 5.24, "b": 14.736, "c": 6.68}, "sites": [["Sc", "8f", 0, 0.1019, 0.4121], ["Ni", "8e", 0.25, 0.4281, 0.25], ["Ni", "8f", 0, 0.1678, 0.0157], ["Al", "4a", 0, 0, 0], ["Al", "8e", 0.25, 0.263, 0.25]], "relaxed_in": "r²SCAN", "before_relaxation": {"source": "a calculated one from the Alexandria database", "space_group": "Cmce", "cell": {"a": 5.287, "b": 14.853, "c": 6.723}, "sites": [["Sc", "8f", 0, 0.1017, 0.411], ["Ni", "8e", 0.25, 0.4284, 0.25], ["Ni", "8f", 0, 0.1676, 0.0166], ["Al", "4a", 0, 0, 0], ["Al", "8e", 0.25, 0.2629, 0.25]]}}, "values": {"formation_energy_eV_per_atom": -0.589, "energy_above_hull_meV_per_atom": 53, "cohesive_energy_eV_per_atom": 4.75, "band_gap_eV": 0.0, "states_at_fermi_level_per_eV_per_atom": 0.55, "unenhanced_sommerfeld_coefficient_mJ_per_K2_per_mol_of_atoms": 1.29, "density_g_per_cm3": 5.22, "volume_Å3_per_atom": 14.33, "magnetic_order": "none", "dimensions_of_bonding": 3, "is_polar": false, "nearest_neighbours_Å": {"Ni–Al": 2.37, "Sc–Ni": 2.65}, "neighbours": {"Sc": "7 Ni at 2.65 to 3.07 Å, 7 Al at 2.92 to 3.28 Å and 3 Sc (1 at 3.22 and 2 at 3.40 Å)", "Ni1": "3 Al (2 at 2.37 and 1 at 2.43 Å), 4 Ni at 2.62 Å and 4 Sc (2 at 2.65 and 2 at 3.07 Å)", "Ni2": "5 Al (2 at 2.43 and 3 at 2.48 Å), 2 Ni at 2.62 Å and 3 Sc (1 at 2.82 and 2 at 2.84 Å)", "Al1": "6 Ni (4 at 2.37 and 2 at 2.48 Å) and 6 Sc (4 at 3.08 and 2 at 3.14 Å) [icosahedron]", "Al2": "5 Ni (3 at 2.43 and 2 at 2.48 Å), 2 Al at 2.62 Å and 4 Sc (2 at 2.92 and 2 at 3.28 Å)"}, "lowest_mixture_of_other_formulas": [{"formula": "ScNi2Al", "space_group": "Fm-3m", "share_of_atoms": 0.444, "formation_energy_eV_per_atom": -0.622, "structure_is_from": "the Materials Project"}, {"formula": "ScNiAl", "space_group": "Pnma", "share_of_atoms": 0.333, "formation_energy_eV_per_atom": -0.648, "structure_is_from": "our own calculations"}, {"formula": "NiAl", "space_group": "Pm-3m", "share_of_atoms": 0.222, "formation_energy_eV_per_atom": -0.676, "structure_is_from": "the Materials Project"}], "energy_above_that_mixture_meV_per_atom": 53}, "notes_on_the_results": {"notes": ["The relaxed crystal is itself among the listed phases, one from Alexandria.", "No lower state came from starting with parallel or opposed spins."]}, "run_times": {"relaxation_and_ground_state": ["The learned potential PET-OMat, first guess at the structure, which DFT may not use (18 atoms): 10 s on 4 vCPUs (AMD EPYC).", "r²SCAN single point, 11 runs: from 16 s to 2.4 min (both of those: 18 atoms, 144 k-points, spin-polarised, light settings) on 4 vCPUs, summing to 10 min.", "r²SCAN single point (18 atoms, 420 k-points): 16 s on 16 vCPUs (Intel Xeon).", "r²SCAN relaxation (18 atoms, 160 k-points, 6 steps): 52 s on 4 vCPUs (Intel Xeon).", "r²SCAN single point with band energies (18 atoms, 162 k-points, bands at 152 k-points): 26 s on 16 vCPUs (Intel Xeon).", "Together these used 56 vCPU-minutes."]}}